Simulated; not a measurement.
{"formula": "Ta4MoOSe9", "space_group": "R3m", "property": "Bader charges", "method": {"name": "r²SCAN+rVV10, with Bader's analysis of the density", "program": "our DFT code", "known_error": "In our tests on over 100 crystals, our DFT code's and VASP's mean charges of an element differed by 0.01 e in the median, and by about 0.3 e at most, in perchlorates, where our DFT code's match a calculation with all the electrons."}, "notes": ["Sites are numbered by element in the order of the structure's list, and are given only where an element's atoms differ by 0.05 e or more.", "A Bader charge is not an oxidation state: in a salt it's usually smaller, and in an alloy it also counts how the atoms share the space.", "Our own script averages the atoms' charges, and gives any maximum of the density on a bond between two like atoms of a non-metal or metalloid to those atoms.", "Electrons between the atoms, as in an electride, count as an atom's unless the density has a maximum there.", "The values leave out spin–orbit coupling.", "The remaining notes are on the crystal's structure and ground state.", "The magnetic orders were compared without spin–orbit coupling, which is strong on Ta, and can change which is lowest.", "r²SCAN+rVV10 can give a metal moments that are too large, or that the real one lacks, and can choose the wrong order."], "caution": "The crystal's structure or ground state is in some doubt; see the notes after the results.", "structure": {"cell": {"a": 3.366, "c": 95.038}, "sites": [["Ta", "3a", 0, 0, 0], ["Ta", "3a", 0, 0, 0.1951], ["Ta", "3a", 0, 0, 0.3907], ["Ta", "3a", 0, 0, 0.7928], ["Mo", "3a", 0, 0, 0.5965], ["O", "3a", 0, 0, 0.3433], ["Se", "3a", 0, 0, 0.1083], ["Se", "3a", 0, 0, 0.144], ["Se", "3a", 0, 0, 0.3147], ["Se", "3a", 0, 0, 0.5106], ["Se", "3a", 0, 0, 0.5462], ["Se", "3a", 0, 0, 0.7061], ["Se", "3a", 0, 0, 0.7418], ["Se", "3a", 0, 0, 0.9126], ["Se", "3a", 0, 0, 0.947]], "relaxed_in": "r²SCAN+rVV10", "starting_structure": "a calculated one, made by putting other elements into a structure from the Materials Project or the Crystallography Open Database and relaxing it with the learned potential PET-OMat"}, "values": {"mean_charges_e": {"Ta": 1.7, "Mo": 1.08, "O": -1.27, "Se": -0.74}, "charges_of_unlike_sites_e": {"Ta1": 2.01, "Ta2": 1.6, "Ta3": 1.6, "Ta4": 1.6, "Se1": -0.8, "Se2": -0.8, "Se3": -0.72, "Se4": -0.8, "Se5": -0.81, "Se6": -0.81, "Se7": -0.8, "Se8": -0.53, "Se9": -0.54}, "mean_basin_volumes_Å3": {"Ta": 13.6, "Mo": 14.1, "O": 14.6, "Se": 25.3}}, "ground_state": {"method": "r²SCAN+rVV10", "program": "our DFT code", "energy_above_hull_meV_per_atom": 105, "magnetic_order": "ferrimagnetic", "kind_of_order_is_decided_in_this_method": false}, "notes_on_the_results": {"notes": ["The remaining notes are on the crystal's structure and ground state.", "The magnetic order is undecided, since the lowest states are too close to rank with confidence.", "The Ta ions lie on a symmetry axis and, by a rough count from the net moment, may have their d level partly filled, and no run started from a Jahn–Teller distortion that alternates from ion to ion. So r²SCAN+rVV10 could have missed a gap that needs such a distortion, or an order of the orbitals or charges."]}, "run_times": {"this_property": ["Our DFT code, r²SCAN+rVV10 single point with Bader charges (15 atoms, 512 k-points, spin-polarised): 2.8 min on 16 vCPUs (AMD EPYC)."]}}